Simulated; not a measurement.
{"formula": "Ta5Ga2C3", "space_group": "R-3m", "property": "Bader charges", "method": {"name": "r²SCAN, with Bader's analysis of the density", "program": "our DFT code", "known_error": "In our tests on over 100 crystals, our DFT code's and VASP's mean charges of an element differed by 0.01 e in the median, and by about 0.3 e at most, in perchlorates, where our DFT code's match a calculation with all the electrons."}, "notes": ["Sites are numbered by element in the order of the structure's list, and are given only where an element's atoms differ by 0.05 e or more.", "A Bader charge is not an oxidation state: in a salt it's usually smaller, and in an alloy it also counts how the atoms share the space.", "Our own script averages the atoms' charges, and gives any maximum of the density on a bond between two like atoms of a non-metal or metalloid to those atoms.", "Electrons between the atoms, as in an electride, count as an atom's unless the density has a maximum there.", "The values leave out spin–orbit coupling."], "structure": {"cell": {"a": 3.099, "c": 48.81}, "sites": [["Ta", "3a", 0, 0, 0], ["Ta", "6c", 0, 0, 0.192], ["Ta", "6c", 0, 0, 0.2808], ["Ga", "6c", 0, 0, 0.097], ["C", "3b", 0, 0, 0.5], ["C", "6c", 0, 0, 0.3601]], "relaxed_in": "r²SCAN", "starting_structure": "a calculated one, made by putting other elements into a structure from the Materials Project or the Crystallography Open Database and relaxing it with the learned potential PET-OMat"}, "values": {"mean_charges_e": {"Ta": 1.45, "Ga": -0.64, "C": -1.99}, "charges_of_unlike_sites_e": {"Ta1": 2.01, "Ta2": 1.33, "Ta3": 1.29}, "mean_basin_volumes_Å3": {"Ta": 13.2, "Ga": 18.2, "C": 11.0}}, "ground_state": {"method": "r²SCAN", "program": "our DFT code", "energy_above_hull_meV_per_atom": 0, "magnetic_order": "none"}, "run_times": {"this_property": ["Our DFT code, r²SCAN single point with Bader charges (10 atoms, 676 k-points): 35 s on 4 vCPUs (AMD EPYC)."]}}